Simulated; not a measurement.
{"formula": "CoNi2Pt", "space_group": "P4/mmm", "property": "electric field gradients and quadrupole couplings", "method": {"name": "r²SCAN", "program": "our DFT code", "known_error": "These runs use our DFT code's usual PAW data, as the ground state did."}, "notes": ["The gradients are for atoms at rest. Vzz is the tensor's principal value of largest size. A coupling is the size of eQVzz/h, for the isotope's tabulated quadrupole moment Q (Stone, IAEA, INDC(NDS)-0833, 2021).", "Spin–orbit coupling is left out, which can move the gradients at and beside Pt. In our tests it moved some heavy elements' by next to nothing, and Bi's in Bi₂Se₃ by over half.", "We haven't compared a gradient at Pt with measurement, so the known error doesn't cover it.", "The gradients are those of the magnetic state, whose order, uneven filling of the orbitals or slight distortion can give a site a gradient or an asymmetry that the structure's symmetry forbids. Where it makes a site's atoms differ, the largest is given. An NQR line leaves out the hyperfine field of that order, which would split it.", "The remaining notes are on the crystal's structure and ground state.", "r²SCAN puts the magnetic metals Cr, Fe and Co too low in energy beside many of their compounds, so one that has been made can seem unstable, most of all where that element is among its competing phases.", "r²SCAN can give a metal moments that are too large, or that the real one lacks, and can choose the wrong order."], "caution": "Some of these results are doubtful; see the notes after them.", "values": {"sites": {"Co": {"Vzz_1e21_V_per_m2": 2.56, "asymmetry": 0.0, "isotope": "59Co", "quadrupole_coupling_size_MHz": 26.0, "highest_NQR_line_MHz": 5.58}, "Ni": {"Vzz_1e21_V_per_m2": -1.64, "asymmetry": 0.73, "isotope": "61Ni", "quadrupole_coupling_size_MHz": 6.41, "highest_NQR_line_MHz": 3.48}, "Pt": {"Vzz_1e21_V_per_m2": -1.61, "asymmetry": 0.0, "Vzz_axis": "along c"}}}, "structure": {"cell": {"a": 3.624, "c": 3.658}, "sites": [["Co", "1a", 0, 0, 0], ["Ni", "2e", 0, 0.5, 0.5], ["Pt", "1c", 0.5, 0.5, 0]], "relaxed_in": "r²SCAN", "starting_structure": "a calculated one from the Alexandria database"}, "ground_state": {"method": "r²SCAN", "program": "our DFT code", "energy_above_hull_meV_per_atom": 14, "magnetic_order": "ferromagnetic"}, "notes_on_the_results": {"notes": ["By Löwdin's projections in our DFT code, Pt's d orbitals hold 9.06 electrons, and dxy + dx²−y² − (dxz + dyz)/2 − dz² is 0.00, with z along the axis of Vzz. These counts move charge from anions to cations, so they compare only between sites with like neighbours, and to about 0.03 electron. A positive imbalance makes Vzz more positive, but uneven p orbitals, which aren't counted, often outweigh it.", "The gradient at Pt is what is left of large parts that cancel.", "The gradient at Ni is less sure than the known error says. In our repeats of gradients over 0.3 × 10²¹ V/m² that passed our other checks, our DFT code's and VASP's sizes differed by over a quarter at 17 of 48 sites of Ni, against 4% of the sites of most other elements.", "At Co and Ni, a coarser mesh of k-points may change the gradient by up to a quarter, or by 0.04 × 10²¹ V/m² where it is small."]}, "run_times": {"this_property": ["Our DFT code, r²SCAN single point with electric field gradients (4 atoms, 20,328 k-points, spin-polarised): 84 s on 16 vCPUs (Intel Xeon).", "Our DFT code, r²SCAN single point with electric field gradients on a coarser k-mesh as a check (4 atoms, 8,092 k-points, spin-polarised): 1.8 min on 4 vCPUs (Intel Xeon).", "Our DFT code, r²SCAN single point (4 atoms, 4,212 k-points, spin-polarised): 1.7 min on 4 vCPUs (AMD EPYC).", "Together these used 36 vCPU-minutes."]}}